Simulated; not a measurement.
{"formula": "NbV3(PO4)6", "space_group": "P1", "property": "effective masses", "method": {"name": "r²SCAN+U without spin–orbit coupling or phonons, as the bare bands' conductivity masses, averaged over each edge's carriers at 300 K", "program": "The DFT code and BoltzTraP2 26.3.1"}, "notes": ["A carrier's mass is the harmonic mean over directions.", "The distance to the next band is the least at one k-point, among the states within 0.1 eV of the edge.", "A density-of-states mass is that of one band with both spins which would hold as many carriers.", "The moments are held in their order, which a real crystal may have lost at 300 K. Another order, even of nearly the same energy, can halve or double a heavy mass.", "Values are capped at 50 mₑ. A heavier mass is only rough, and the interpolation's noise can make it far too light.", "These masses can depend strongly on the U, and with the same U two codes differed by a quarter in one of our tests. Real carriers in such a crystal may hop as small polarons, which are left out.", "Coordinates of k are in the reciprocal axes of the conventional cell.", "The remaining notes are on the crystal's structure and ground state.", "r²SCAN+U can choose the wrong magnetic order, or give one to a crystal that really has none.", "A U can give moments to a compound with one d electron that really has none, as it does the metal SrVO₃, and VO₂, whose ions really pair.", "With a U, an order of the d orbitals can distort a crystal far more than it really does."], "caution": "Some of these results are doubtful; see the notes after them.", "structure": {"cell": {"a": 8.431, "b": 8.467, "c": 8.698, "alpha": 118.77, "beta": 90.26, "gamma": 119.86}, "sites": [["Nb", "1a", 0, 0, 0], ["V", "1a", 0.2871, 0.5741, 0.8497], ["V", "1a", 0.5023, 0.0022, 0.504], ["V", "1a", 0.7819, 0.5666, 0.3439], ["P", "1a", 0.1068, 0.7711, 0.1716], ["P", "1a", 0.1768, 0.781, 0.6687], ["P", "1a", 0.4021, 0.5152, 0.1784], ["P", "1a", 0.6079, 0.4958, 0.6716], ["P", "1a", 0.6605, 0.0643, 0.1696], ["P", "1a", 0.8912, 0.0624, 0.6614], ["O", "1a", 0.0106, 0.6659, 0.4996], ["O", "1a", 0.08, 0.2655, 0.7061], ["O", "1a", 0.1037, 0.9426, 0.1526], ["O", "1a", 0.1394, 0.6296, 0.0002], ["O", "1a", 0.1577, 0.9382, 0.8425], ["O", "1a", 0.1769, 0.6101, 0.6837], ["O", "1a", 0.2063, 0.3116, 0.1403], ["O", "1a", 0.2712, 0.8998, 0.3478], ["O", "1a", 0.3688, 0.9276, 0.6501], ["O", "1a", 0.4001, 0.5419, 0.0197], ["O", "1a", 0.4396, 0.7124, 0.3612], ["O", "1a", 0.4425, 0.5223, 0.7123], ["O", "1a", 0.4846, 0.8854, 0.9974], ["O", "1a", 0.5521, 0.2769, 0.6412], ["O", "1a", 0.5562, 0.474, 0.198], ["O", "1a", 0.6251, 0.0598, 0.341], ["O", "1a", 0.6387, 0.4961, 0.5018], ["O", "1a", 0.7254, 0.0932, 0.6458], ["O", "1a", 0.7275, 0.2827, 0.2019], ["O", "1a", 0.7914, 0.6783, 0.8405], ["O", "1a", 0.8294, 0.0369, 0.1398], ["O", "1a", 0.8486, 0.8641, 0.4802], ["O", "1a", 0.8898, 0.0292, 0.8216], ["O", "1a", 0.9148, 0.6223, 0.1797]], "relaxed_in": "r²SCAN+U (U = 1 eV on V)", "starting_structure": "a calculated one from the Materials Project"}, "values": {"electron_mass_mₑ": 27, "electron_masses_by_direction_mₑ": {"at 9° from c": 13, "at 25° from [011]": 41, "at 10° from the normal to the bc plane": "over 50"}, "electron_density_of_states_mass_mₑ": 9.3, "effective_density_of_conduction_states_at_300_K_per_cm3": 7.2e+20, "conduction_bottom_at": "zone-boundary point k = (0.5, 0, −0.5)", "distance_to_the_next_conduction_band_of_its_spin_eV": 0.02, "distance_to_the_conduction_bottom_of_the_other_spin_eV": 0.22, "hole_mass_mₑ": 24, "hole_masses_by_direction_mₑ": {"at 19° from the normal to the ac plane": 14, "at 20° from [10−1]": 22, "at 9° from [101]": "over 50"}, "hole_density_of_states_mass_mₑ": 8.4, "effective_density_of_valence_states_at_300_K_per_cm3": 6.1e+20, "valence_top_at": "zone-boundary point k = (0.5, 0, −0.5)", "distance_to_the_next_valence_band_of_its_spin_eV": 0.09, "distance_to_the_valence_top_of_the_other_spin_eV": 1.08}, "ground_state": {"method": "r²SCAN+U", "program": "dft", "energy_above_hull_meV_per_atom": 14, "magnetic_order": "ferromagnetic", "kind_of_order_is_decided_in_this_method": false}, "notes_on_the_results": {"notes": ["Electrons, whose edge lies at the zone-boundary point k = (0.5, 0, −0.5): 13.0 mₑ at 9° from c, 41.0 at 25° from [011] and 99 at 10° from the normal to the bc plane, with a harmonic mean of 26.9. Their density-of-states mass, that of one band with both spins which would hold as many carriers as all their valleys do, is 9.35 mₑ. At the edge's own wavevector, the next band of its spin lies 0.11 eV higher. Among the states within 0.1 eV of the edge, that vertical distance falls to about 0.02 eV. The other spin's edge lies about 0.22 eV higher.", "Holes, whose edge lies at the zone-boundary point k = (0.5, 0, −0.5): 13.7 mₑ at 19° from the normal to the ac plane, 22.4 at 20° from [10−1] and 120 at 9° from [101], with a harmonic mean of 23.8. Their density-of-states mass, that of one band with both spins which would hold as many carriers as all their valleys do, is 8.39 mₑ. At the edge's own wavevector, the next band of its spin lies 0.19 eV lower. Among the states within 0.1 eV of the edge, that vertical distance falls to about 0.09 eV. The other spin's edge lies about 1.08 eV lower.", "The gap of these bands, 0.74 eV, is well under HSE06's, 2.08, but HSE06 can overstate the gaps of such compounds, so either may be the nearer.", "The remaining notes are on the crystal's structure and ground state.", "The crystal's relaxation began in space group R3 with 34 atoms in the primitive cell, and didn't keep that symmetry.", "The magnetic order is undecided, since the lowest states are too close to rank with confidence.", "The gap depends on the order: in r²SCAN+U and on the same k-points, another state, with opposed spins and no net moment, has a gap that is 0.06 eV wider."], "on_the_method": {"known_error": "We have no test on magnets or on bands as narrow as its electrons' and holes', whose masses depend strongly on the functional and the U, and whose real carriers often hop as small polarons."}}, "run_times": {"this_property": ["r²SCAN+U single point with band energies, 5 runs (34 atoms, 108 k-points, spin-polarised): from 95 s (bands at 1 k-point) to 5.5 min (bands at 320 k-points) on 16 vCPUs (AMD EPYC), summing to 18 min.", "BoltzTraP2, band interpolation and Boltzmann transport (34 atoms, 9 bands, 232 irreducible k-points): 4 s on 4 vCPUs (Intel Xeon).", "Together these used 4.7 vCPU-hours."]}}